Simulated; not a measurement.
{"formula": "La6CoIr", "space_group": "R-3", "property": "magnetic ground state among collinear orders", "method": {"name": "r²SCAN", "program": "dft", "known_error": "On metals of V to Ni other than oxides and halides in our tests, it told rightly whether a magnet has a net moment or is an antiferromagnet in 82 of 96, made strong magnets' net moments 14% too large on average, and gave moments to 13 of 22 that have no magnetic order. Its competing phases and elements may have used any of our builds. Put on one zero, their energies agreed within 0.13 meV per atom in nine of ten, but about one magnetic run in fifty ended in another state."}, "notes": ["The moments are spins alone, and a site's is that within a sphere whose radius is about 0.4 of its atom's shortest bond.", "The values with spin–orbit coupling rest on a further run, with no atom moved and the spins started along c. All the others leave it out.", "The polarisation is averaged over about 0.1 eV.", "Moments that are too large can reverse the polarisation's sign, as they do in iron.", "r²SCAN puts the magnetic metals Cr, Fe and Co too low in energy beside many of their compounds, so one that has been made can seem unstable, most of all where that element is among its competing phases.", "In our tests r²SCAN made most magnetic metals' net moments too large, a few by over half. A weak moment can be several times too large, and even a large one may not be real."], "caution": "Some of these results are doubtful; see the notes after them.", "values": {"magnetic_order": "ferromagnetic", "kind_of_order_is_decided_in_this_method": false, "net_moment_μB_per_formula_unit": 0.09, "magnetisation_T": 0.004, "site_moments_μB": {"Co": -0.14}, "spin_polarisation_at_fermi_level_percent": 3, "with_spin_orbit": {"sizes_of_spin_moments_μB": {"Co": 0.26}, "net_spin_moment_μB_per_formula_unit": 0.38}, "without_it_on_the_same_k_points": {"sizes_of_spin_moments_μB": {"Co": 0.28}, "net_spin_moment_μB_per_formula_unit": 0.41}, "list_of_orders": [{"order": "no moments", "energy_meV_per_magnetic_atom": -0.1}, {"order": "parallel spins", "energy_meV_per_magnetic_atom": 0}]}, "structure": {"cell": {"a": 6.895, "c": 19.965}, "sites": [["La", "18f", -0.0006, 0.3269, 0.9185], ["Co", "3a", 0, 0, 0], ["Ir", "3b", 0, 0, 0.5]], "relaxed_in": "r²SCAN", "starting_structure": "a calculated one from the Alexandria database"}, "ground_state": {"method": "r²SCAN", "program": "dft", "energy_above_hull_meV_per_atom": 64}, "notes_on_the_results": {"notes": ["By their coarse meshes of k-points, the list's energies can be several meV off.", "The magnetic order is undecided, since the lowest states are too close to rank with confidence. The values are for one of them. DFT often gives a metal weak moments that the real one lacks, so this one's may not be real.", "This is the lowest state found from six collinear starts. The list's distances and energies, per Co, are from rougher runs with fewer k-points, on the structure relaxed from parallel spins. With the full k-points, and relaxed only where that promised a gain, the best other state lies 0.1 meV per Co higher.", "Its states at the Fermi level have no value with spin–orbit coupling, since the ground state and the further runs with it and without it don't all have the same net moment, which may or may not be the coupling's doing."]}}